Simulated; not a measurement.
{"formula": "Er2O2S", "space_group": "P-3m1", "property": "Seebeck coefficient against doping and temperature", "of": {"carriers": "electrons"}, "method": {"name": "Boltzmann equation at a constant relaxation time, on r²SCAN's bands with spin–orbit coupling", "program": "VASP 6.6.1 and BoltzTraP2 26.3.1", "known_error": "In our only tests with gaps over 1 eV in r²SCAN, on three oxides and TiCoSb, whose gaps reach 2.2 eV, it fell short of all 14 measured coefficients, typically by a third."}, "notes": ["The bands are VASP's, with its own PAW files, since our DFT code can't give spin–orbit coupling with the PAW files that we made to hold 4f in the core. So their gap without the coupling can differ from the ground state's.", "BoltzTraP2 interpolated the bands from 129 k-points that symmetry leaves distinct, and misses further points near the edges by about 1 meV.", "Each mass is that of one parabolic band with as many electrons and the same conductivity or Seebeck coefficient.", "The values without an axis are for grains of all orientations side by side.", "While one sign of carrier conducts, the coefficient depends on how the relaxation time changes with energy, and not on its length. The second set of values has scattering in proportion to the density of states, which in doped crystals missed measurements by more, nearly always falling short, and sometimes had the wrong sign.", "The highest power factor is sought among the dopings of 10¹⁷ to 10²¹ per cm³ that give the coefficient the carriers' own sign, and leave the Fermi level within 0.5 eV of the gap.", "Doping only moves the Fermi level in the static crystal's bands, which is crude at 10²¹ per cm³. Phonon drag and polarons are left out, and whether the crystal can be so doped or so heated isn't calculated.", "The remaining notes are on the crystal's structure and ground state.", "Er is calculated as trivalent, with its 4f electrons held in the core, so their moment and levels are left out. Its PAW file is pslibrary's, regenerated with an added f projector that was set by agreement with VASP.", "The gap in r²SCAN is usually too narrow, but the 4f levels that are left out, above all Pr's and Tb's, can really lie inside a wide gap, and make the real one narrower still."], "values": {"net_doping_per_cm3": [1e+18, 1e+19, 1e+20, 1e+21], "seebeck_coefficient_microvolt_per_K": {"300 K": [-499, -303, -128, -40], "600 K": [-596, -398, -211, -78], "900 K": [-658, -460, -268, -113]}, "seebeck_coefficient_with_scattering_by_density_of_states_microvolt_per_K": {"300 K": [-447, -253, -89, -15], "600 K": [-536, -339, -154, -30], "900 K": [-589, -391, -200, -48]}, "seebeck_coefficient_by_axis_microvolt_per_K": {"a": {"300 K": [-498, -303, -128, -39], "600 K": [-594, -397, -209, -75], "900 K": [-655, -457, -264, -108]}, "c": {"300 K": [-500, -304, -130, -43], "600 K": [-600, -402, -215, -86], "900 K": [-666, -468, -276, -125]}}, "conductivity_over_relaxation_time_1e18_per_ohm_m_s": {"300 K": [0.042, 0.42, 4.1, 35], "600 K": [0.04, 0.4, 3.9, 34], "900 K": [0.038, 0.38, 3.7, 33]}, "conductivity_over_relaxation_time_by_axis_1e18_per_ohm_m_s": {"a": {"300 K": [0.046, 0.46, 4.5, 38], "600 K": [0.043, 0.43, 4.2, 36], "900 K": [0.041, 0.4, 4.0, 34]}, "c": {"300 K": [0.034, 0.34, 3.4, 31], "600 K": [0.033, 0.33, 3.3, 31], "900 K": [0.032, 0.32, 3.2, 30]}}, "fermi_level_above_the_conduction_band_bottom_eV": {"300 K": [-0.08, -0.02, 0.06, 0.29], "600 K": [-0.23, -0.11, 0.03, 0.28], "900 K": [-0.39, -0.21, -0.02, 0.26]}, "conductivity_mass_in_electron_masses": {"300 K": [0.67, 0.67, 0.69, 0.79], "600 K": [0.7, 0.7, 0.72, 0.82], "900 K": [0.75, 0.75, 0.76, 0.86]}, "seebeck_mass_in_electron_masses": {"300 K": [1.0, 1.0, 1.1, 1.3], "600 K": [1.1, 1.1, 1.1, 1.4], "900 K": [1.2, 1.2, 1.2, 1.4]}, "highest_power_factor_over_relaxation_time_1e10_W_per_m_K2_s": {"300 K": 6.8, "600 K": 22, "900 K": 42}, "doping_at_that_power_factor_per_cm3": {"300 K": 1e+20, "600 K": 6e+20, "900 K": 9e+20}, "seebeck_coefficient_at_that_power_factor_microvolt_per_K": {"300 K": -128, "600 K": -103, "900 K": -121}, "gap_of_these_bands_eV": 3.37}, "structure": {"cell": {"a": 3.739, "c": 6.522}, "sites": [["Er", "2d", "1/3", "2/3", 0.2836], ["O", "2d", "1/3", "2/3", 0.6289], ["S", "1a", 0, 0, 0]], "relaxed_in": "r²SCAN", "starting_structure": "a calculated one from the Materials Project"}, "ground_state": {"method": "r²SCAN", "program": "our DFT code", "energy_above_hull_meV_per_atom": 0, "magnetic_order_without_4f_moments": "none"}, "notes_on_the_results": {"notes": ["The bands have a gap of 3.37 eV, against a gap of 3.45 eV without spin–orbit coupling. The 4f electrons of Er are held in the core. That leaves out their moments, which would scatter the carriers, and their levels, which may lie in the gap and trap them.", "Within 0.3 eV of their bottom, the conduction bands have minima at K (2 valleys) and at Γ (one valley, 0.17 eV higher). Valleys with a barrier of under 15 meV between them count as one."]}, "run_times": {"this_property": ["VASP, r²SCAN single point, 2 runs (5 atoms): 20 s (75 k-points, light settings) and 46 s (288 k-points) on 4 vCPUs (AMD EPYC).", "VASP, r²SCAN single point with band energies (5 atoms, 144 k-points, bands at 164 k-points): 2.5 min on 4 vCPUs (AMD EPYC).", "VASP, r²SCAN+SOC single point with band energies, 2 runs (5 atoms, 144 k-points): 9.9 min (bands at 69 k-points) and 16 min (bands at 96 k-points) on 4 vCPUs (AMD EPYC).", "BoltzTraP2, band interpolation and Boltzmann transport (5 atoms, 4 bands, 129 irreducible k-points): 5 s on 4 vCPUs (AMD EPYC).", "BoltzTraP2, band interpolation and search for valleys (5 atoms, 4 bands, 129 irreducible k-points): 2 s on 4 vCPUs (AMD EPYC).", "Together these used 2.0 vCPU-hours."]}}